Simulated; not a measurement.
{"formula": "ZrPd12Sn3", "space_group": "P4/mmm", "property": "orbital make-up of the electronic states", "method": {"name": "r²SCAN, with Löwdin's projections of the states", "program": "our DFT code", "known_error": "In our tests on 61 crystals, our DFT code and VASP agreed within 0.05 eV on a centre and 1 point on a share nine times in ten, but another choice of orbitals often changes a share by 10 to 60% of itself, and typically moves a centre by 0.1 eV, or by 0.3 for an early metal's d and 0.7 for a metal's p."}, "notes": ["Our DFT code projects the states on free atoms' orbitals, made orthogonal by Löwdin's method, and our own script averages over energy, so counts and shares are approximate.", "A shell's centre is the mean energy of the middle 80% of its filled states, over all its element's atoms, and its marks are the means around their 10% and 90% points. Its count includes its share of the bonds, so a formally empty shell has one too.", "Energies are from the Fermi level, and states are counted down to −12 eV, or −17 for Zr 4d, Sn 5s and Sn 5p. A shell may have gaps between its marks, so its centre is a mean and needn't be a level. Weight in a distant band can pull a mark far out, and the centre too.", "Densities of states are of both spins, and are converged to about 5%, except beside narrow peaks and in dips. Those at the Fermi level are averaged over about 0.1 eV, so beside a steep edge they take in its tail.", "The rest of the states lies in shells that aren't named, such as most elements' outer s, or in no orbital, as between the atoms. Most metals' empty p shells aren't projected on, so their neighbours' counts and shares take in part of that weight.", "These states are calculated without spin–orbit coupling, which would split Sn 5p."], "structure": {"cell": {"a": 4.004, "c": 15.985}, "sites": [["Zr", "1a", 0, 0, 0], ["Pd", "1c", 0.5, 0.5, 0], ["Pd", "1d", 0.5, 0.5, 0.5], ["Pd", "2h", 0.5, 0.5, 0.2494], ["Pd", "4i", 0, 0.5, 0.1235], ["Pd", "4i", 0, 0.5, 0.3748], ["Sn", "1b", 0, 0, 0.5], ["Sn", "2g", 0, 0, 0.2513]], "relaxed_in": "r²SCAN", "starting_structure": "a calculated one from the Alexandria database"}, "values": {"filled_shells": {"Zr 4d": {"electrons_per_atom": 2.7, "centre_eV": -3.25, "lower_mark_eV": -5.2, "upper_mark_eV": -1.0}, "Pd 4d": {"electrons_per_atom": 9.3, "centre_eV": -3.03, "lower_mark_eV": -4.9, "upper_mark_eV": -1.2}, "Sn 5s": {"electrons_per_atom": 1.4, "centre_eV": -7.75, "lower_mark_eV": -9.7, "upper_mark_eV": -1.2}, "Sn 5p": {"electrons_per_atom": 2.4, "centre_eV": -4.42, "lower_mark_eV": -6.0, "upper_mark_eV": -1.4}}, "states_at_the_fermi_level_per_eV_per_atom": 0.24, "mean_states_per_eV_per_atom_in_ranges_from_the_fermi_level": {"−1.5 to 0 eV": 0.76, "−0.3 to 0 eV": 0.18, "0 to 0.3 eV": 0.19, "0 to 1.5 eV": 0.39}, "shares_at_the_fermi_level_percent": {"Pd 4d": 39, "Sn 5p": 25, "Zr 4d": 9, "Sn 5s": 4, "the rest": 24}, "states_at_the_fermi_level_per_eV_per_atom_of_its_element": {"Zr 4d": 0.34, "Pd 4d": 0.12, "Sn 5s": 0.047, "Sn 5p": 0.33}}, "ground_state": {"method": "r²SCAN", "program": "our DFT code", "energy_above_hull_meV_per_atom": 0, "magnetic_order": "none"}, "notes_on_the_results": {"notes": ["Within 1.5 eV of the Fermi level the density of states, per eV and atom and averaged over about 0.1 eV, is highest (1.64) at the lower end of that range. Within 1.5 eV of the Fermi level it is lowest (0.15) at +0.30 eV."]}, "run_times": {"this_property": ["Our DFT code, r²SCAN single point with density of states (16 atoms, 243 k-points, 1,280-point k-mesh for the density of states): 42 s on 16 vCPUs (Intel Xeon)."]}}